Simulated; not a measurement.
{"fragment": "CH3CH2NHCH3", "formula": "C3H9N", "face": "NiSi(111)", "about": "Part of a network of reactions for the thermal atomic layer deposition of NiSi on itself. The slab was cut from the crystal at rev-vdW-DF2's lattice (a = 5.156, b = 3.364, c = 5.600 Å), and is 8.2 Å thick, with its lowest 57% of atoms held and Ni and Si outermost. In rev-vdW-DF2 it had the lowest surface energy, by only 1 to 3%, of 39 endings of 9 low-index faces that aren't polar, each in its smallest cell, at chemical potentials midway between those of the film's equilibria with its two neighbouring solids. In rev-vdW-DF2's tests of this slab with Cl, CO and an adatom, a finer k-mesh than the energies' moved an energy of adsorption by up to 0.01 eV (0.8%), a wider cell (where the site was the same) by 0.009 eV (0.7%), and more held layers by 0.03 eV (2.3%), where the percentages are of those energies' mean size.", "method": "Plane-wave PAW DFT. rev-vdW-DF2 made the structures and vibrations, from starts that learned potentials proposed, and r²SCAN+rVV10, optB88-vdW and RPBE are single points on those structures. optB88-vdW is close kin to rev-vdW-DF2, so their agreement shows little, and RPBE has no dispersion, so it binds large fragments too weakly. A star marks what is adsorbed. Each fragment is alone in its cell on a clean face, where a film that grows is crowded and rough. Energies are electronic, with no zero-point energy unless they say so. The slab is Ni42Si48, with its lowest 51 atoms held, in a cell of 1.16 nm² by 25 Å, with a dipole correction. Its k-mesh is 2×2 shifted for structures and 3×3 shifted for energies, which are extrapolated from a Gaussian smearing of 0.2 eV. Each energy had a search for lower electronic states. rev-vdW-DF2's also tested for a magnet, and the other methods have spin only where it found one. Free molecules and solids were relaxed in rev-vdW-DF2 too, in cells and meshes of their own, and each method has one cutoff for them and the slab. Atoms count as bonded within 1.22 times the sum of their covalent radii plus 0.1 Å, and hollows of different stacking aren't told apart. Wavenumbers are with the slab held still, so by the reduced mass the stretch of a bond to one of its atoms is too low, by up to about half where that atom is much the lighter.", "search": "The learned potential PET-MAD relaxed 112 starts, which were made by docking it at random sites. It then tried 64 changes to the lowest. Another learned potential relaxed 144 more starts. DFT relaxed 4 of the proposed structures.", "known_errors": ["Against 9 binding energies of H, O and small molecules on Ru, Rh and Ir, derived from measurements, the mean absolute error was 0.33 eV (29% of the mean size) in rev-vdW-DF2, 0.49 (43%) in r²SCAN+rVV10, 0.33 (29%) in optB88-vdW and 0.29 (25%) in RPBE. In rev-vdW-DF2, all of them were too strong. RPBE's error is mostly that of NH₃ and two alkanes, which it binds too weakly or not at all. In rev-vdW-DF2, 7 differences between them of over 0.2 eV (0.61 on average) were 25% off, and 100% had the right sign. So rev-vdW-DF2 missed our pass mark (0.2 eV and 25%, with differences under 50% off and 85% right in sign). Trends between faces are barely tested. No measured case had a halogen, a precursor or a large ligand, or was on Mo or a compound.", "A random 75 early fragments were searched again, about three times as hard and from another seed. In rev-vdW-DF2 that found a state over 0.1 eV lower (3% of a mean formation energy) in 6 of them, by at most 0.8 eV. The larger ones among them had had about 50 to 65 starts on PET-MAD, where later ones have 112."], "adsorption_energy_eV": {"reaction": "CH3CH2NHCH3(g) → CH3CH2NHCH3*", "rev-vdW-DF2": -1.58, "r²SCAN+rVV10": -1.8, "optB88-vdW": -1.6, "RPBE": -0.66, "range": "1.14 eV, 81% of their mean size (0.22 eV without RPBE)", "signs": "agree"}, "formation_energy_eV": {"reaction": "3 CH4(g) + NH3(g) → CH3CH2NHCH3* + 3 H2(g)", "rev-vdW-DF2": 0.86, "r²SCAN+rVV10": 0.94, "optB88-vdW": 0.83, "RPBE": 2.24, "range": "1.41 eV, 116% of their mean size (0.11 eV without RPBE)", "signs": "agree"}, "desorption": {"about": "Whole, by detailed balance with an ideal gas, assuming that every collision sticks with no barrier, on 15 sites a nm². It may react sooner. The adsorbate's atoms vibrate harmonically on a rigid slab, with imaginary modes and those under 50 cm⁻¹ raised to that, which understates the entropy of what is loosely bound.", "°C": [200, 300, 400], "rev-vdW-DF2_zero_point_change_on_adsorbing_eV": 0.08, "free_energy_of_adsorption_at_10_Pa_eV": {"rev-vdW-DF2": [-0.23, 0.03, 0.29], "r²SCAN+rVV10": [-0.45, -0.19, 0.07], "optB88-vdW": [-0.25, 0.01, 0.27], "RPBE": [0.68, 0.94, 1.2]}, "log10_rate_constant_per_s": {"rev-vdW-DF2": [1.6, 4.2, 6.1], "r²SCAN+rVV10": [-0.8, 2.3, 4.5], "optB88-vdW": [1.3, 4.1, 5.9], "RPBE": [11.3, 12.3, 12.9], "range": [12.1, 10.0, 8.4], "range_without_RPBE": [2.4, 1.9, 1.6]}}, "in_rev-vdW-DF2": {"bonded": "N to 1 Si", "bonds_to_the_slab_Å": {"N8–Si(s)": [1.98]}, "own_bonds_Å": {"C1–C5": 1.52, "C5–N8": 1.5, "N8–C10": 1.49}, "bader_charge_e": -0.03, "bader_charges_e": {"C1": 0.02, "C5": 0.27, "N8": -1.18, "C10": 0.27}, "work_function_eV": {"clean": 4.92, "with_it": 3.71}, "largest_move_of_a_slab_atom_Å": 0.07, "wavenumbers_cm-1": "51 59 74 96 171 207 225 242 292 413 537 766 815 950 1010 1026 1041 1097 1167 1211 1284 1337 1361 1368 1396 1424 1437 1439 1450 1450 2941 2952 2953 2993 3015 3023 3033 3039 3169", "poses_and_their_eV_above_it_on_the_structures_mesh": [["N to 1 Si", 0.0], ["N to 1 Si", 0.06]], "structure_Å": "C1 0.00 0.00 3.58; H2 0.53 -0.41 4.44; H3 -0.80 -0.70 3.29; H4 -0.48 0.94 3.89; C5 0.91 0.28 2.39; H6 1.72 0.98 2.64; H7 0.33 0.72 1.57; N8 1.56 -0.96 1.85; H9 0.83 -1.71 1.82; C10 2.67 -1.44 2.72; H11 3.01 -2.42 2.35; H12 2.33 -1.52 3.76; H13 3.50 -0.72 2.65; Si(s) 2.09 -0.90 -0.06"}, "run_times": ["a search for a fragment's poses with the learned potential PET-MAD (103 atoms): 996 s on 16 vCPUs (AMD EPYC).", "relaxations with a learned potential, and not DFT (103 atoms): 30 s on one shared H100.", "rev-vdW-DF2 relaxation of a slab, 5 runs (90 to 103 atoms): 40 to 345 s each on 16 vCPUs (AMD EPYC).", "rev-vdW-DF2 single point on a slab, with a search for lower electronic states, 3 runs (90 to 103 atoms): 27 to 339 s each on 16 vCPUs (AMD EPYC).", "r²SCAN+rVV10 single point on a slab, with a search for lower electronic states, 2 runs (90 to 103 atoms): 126 to 303 s each on 16 vCPUs (AMD EPYC).", "optB88-vdW single point on a slab, with a search for lower electronic states, 2 runs (90 to 103 atoms): 44 to 77 s each on 16 vCPUs (AMD EPYC).", "RPBE single point on a slab, with a search for lower electronic states, 2 runs (90 to 103 atoms): 29 to 55 s each on 16 vCPUs (AMD EPYC).", "rev-vdW-DF2 force constants of an adsorbate by finite differences in the DFT code, 3 runs (103 atoms): 580 to 735 s each on 16 vCPUs (AMD EPYC)."]}